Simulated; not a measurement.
{"film": "organosilicate glass (SiCOH) with one methyl group to each Si", "guest": "Os", "method": "Plane-wave PAW DFT in our DFT code, at Γ, in fixed periodic cells with one added atom of the guest. Many starts were proposed by a learned potential, and r²SCAN found every structure here, with a cutoff of 330 eV, coarse grids and a held total spin. Energies are single points at those structures, with a free spin and the program's search for lower electronic states, in r²SCAN, r²SCAN+rVV10 and PBEsol at 570 eV, and in HSE06 and DD-PBE0 at 510 eV. (The cutoffs are smooth, and the program's warnings quote their upper ends, 10% higher.) Another method may prefer another site, spin or path than r²SCAN's. DD-PBE0 is PBE0 with 1/ε∞ of exact exchange, here 0.47. A full shell with a wide gap was tested for a magnetic state only in r²SCAN. There is no spin–orbit coupling, and no thermal or zero-point term. A cell's highest filled and lowest empty Kohn–Sham levels are given where they lie at the guest, shifted for its images, which can put them outside the gap.", "cells": "The film is modelled by 5 periodic cells, with no surface, which were chosen from 12 for a low energy and a wide gap. Each was built from chosen groups, with no dangling bond, by Wooten, Winer and Weaire's bond switching on our own rough springs, at a chosen 1.3 g/cm³, so its chemistry is assumed, and a deposited film has more defects. The learned potential PET-MAD-S 1.6 then relaxed each, with or without a brief anneal, and kept whichever of 70 or more local disturbances lowered it, and r²SCAN+rVV10 relaxed it to zero stress. This record uses 3 of them.", "check_against_measurements": "We found no measured energy of solution or charge level to check these against. Ten ions' bonds in silica, two silicate glasses and As₂Se₃ were a mean of 3.7% from those in X-ray absorption, and mostly too long, which missed our mark of 3%. The measured ions have compensating charges nearby, which these lack, and six are in a glass of another composition.", "known_errors": "Cells scatter by a median 0.14 eV, and in 10 trials another seed's first search moved the stablest energy by a mean of 0.15 eV (each about 6% of a typical one), and at worst by 0.65 eV. In cells four times as large, 9 energies at charge +1 moved by a mean of 0.02 eV (about 1%), 16 at +2 by 0.10 eV (2%), and 10 at higher charges by 0.25 eV (5%), and at worst by 0.53 eV. About a tenth of charged sites have a potential that is centred away from the guest, and can be further off. VASP's r²SCAN, at the same structures, differed from 21 energies of solution by a mean of 0.04 eV (1.5%). A search twice as hard found a site over 0.1 eV lower for 16 of 81 charges, and ended that much higher for 3. Real films have rarer and deeper sites, and other defects, than a few small cells do, and their density may differ.", "film_alone": {"atoms_in_a_cell": {"Si": 22, "C": 22, "O": 33, "H": 66}, "density_g_per_cm3": 1.5, "r²SCAN_permittivity_at_Γ_as_a_median_of_three_cells": {"static": 3.07, "optical": 2.14}, "gap_at_Γ_eV": {"r²SCAN": 6.06, "r²SCAN+rVV10": 5.91, "PBEsol": 5.47, "HSE06": 6.88, "DD-PBE0": 9.55}}, "definitions": "An energy of solution is that of moving one atom from its own crystal (hcp Os, relaxed in each semilocal method on a dense mesh), or from the vacuum, to the lowest site found in a cell. Any electrons go to or from the middle of that method's gap. A real contact sets another Fermi level, and each eV higher adds the charge × 1 eV, so a negative energy needn't mean that the metal dissolves. A charge is the whole cell's, and needn't be the guest's oxidation state. Its images are corrected by Kumagai and Oba's scheme. Charges from −1 to +2 were tried. A learned potential relaxed over 100 starts in a cell, in its voids and its bonds, and at each charge r²SCAN relaxed the lowest few and some others. The guest replaces no atom, so a slow reaction with the film could end lower. A charge has values only if r²SCAN leaves no loose electron, hole or spin in the film in at least half of the cells, though the film's own bonds may take up or give a pair of electrons. A level under 0 or over the gap lies in a band. Two of the film's atoms count as bonded up to 0.33 Å over their covalent radii's sum, unless both are Si, Ge, B or P and they share two or more N, O or C neighbours. A bond is listed as broken or made only if their distance also changes by over 0.5 Å, and a metal's contacts with metals, Si or Ge aren't listed.", "stablest_charge_at_mid-gap": {"r²SCAN": "0", "r²SCAN+rVV10": "0", "PBEsol": "0", "HSE06": "0", "DD-PBE0": "0"}, "its_mean_energy_of_solution_eV": {"from_its_crystal": {"r²SCAN": 4.47, "r²SCAN+rVV10": 4.61, "PBEsol": 4.67}, "from_the_free_atom": {"r²SCAN": -3.61, "r²SCAN+rVV10": -3.96, "PBEsol": -4.79, "HSE06": -2.98, "DD-PBE0": -2.24}}, "references'_moments_μB": {"the_free_atom": 4.0}, "mean_charge_levels_over_the_valence_edge_eV": {"r²SCAN": {"+2/+1": 0.47, "+1/0": 1.5, "0/−1": 4.7}, "r²SCAN+rVV10": {"+2/+1": 0.5, "+1/0": 1.52, "0/−1": 4.68}, "PBEsol": {"+2/+1": 0.43, "+1/0": 1.22, "0/−1": 4.52}, "HSE06": {"+2/+1": 0.98, "+1/0": 2.14, "0/−1": 5.35}, "DD-PBE0": {"+2/+1": 2.32, "+1/0": 3.84, "0/−1": 6.88}}, "methods_agree_on": {"the_stablest_charge": true, "the_sign_from_its_crystal": true, "the_sign_from_the_free_atom": true}, "by_charge": {"−1": {"mean_from_its_crystal_eV": {"r²SCAN": 6.15, "r²SCAN+rVV10": 6.34, "PBEsol": 6.46}, "mean_from_the_free_atom_eV": {"r²SCAN": -1.94, "r²SCAN+rVV10": -2.23, "PBEsol": -3.0, "HSE06": -1.07, "DD-PBE0": -0.14}, "r²SCAN_lowest_sites": {"cell 1": {"from_its_crystal_eV": 6.19, "charge_correction_in_that_eV": 0.52, "film's_bonds_changed": {"broken": {"Si–C": 1, "C–H": 1}}, "neighbours_Å": "H 1.59, C 2.07, C 2.09, Si 2.25", "guest's_Bader_charge_e": -0.18, "cell's_moment_μB": 1.0, "guest's_Hirshfeld_moment_μB": 0.69, "highest_filled_level": {"over_the_film's_valence_edge_eV": 4.81, "share_on_the_guest": 0.43}, "lowest_empty_level": {"over_the_film's_valence_edge_eV": 6.2, "share_on_the_guest": 0.51}, "atoms_within_3.6_Å_of_the_guest_xyz": "H -0.46 -0.68 1.36; C 1.97 0.18 -0.60; C -1.64 1.29 0.10; Si -0.26 -1.85 -1.25; H 1.91 0.44 -1.67; H -1.49 1.89 1.02; H -1.63 2.00 -0.74; H 2.53 0.98 -0.09; H 2.59 -0.72 -0.55; H 1.91 0.84 2.08; H 0.46 2.97 0.39; Si -3.27 0.50 0.20; O 0.03 -3.30 -0.49; O -1.76 -2.13 -1.92; O 0.70 -2.00 -2.62; H 1.21 2.65 -2.05"}, "cell 2": {"from_its_crystal_eV": 6.2, "charge_correction_in_that_eV": 0.54, "film's_bonds_changed": {"broken": {"Si–C": 3, "C–H": 1}, "made": {"Si–C": 2}}, "neighbours_Å": "H 1.59, C 2.05, C 2.14, Si 2.25", "guest's_Bader_charge_e": -0.15, "cell's_moment_μB": 1.0, "guest's_Hirshfeld_moment_μB": 0.68, "highest_filled_level": {"over_the_film's_valence_edge_eV": 4.76, "share_on_the_guest": 0.44}, "lowest_empty_level": {"over_the_film's_valence_edge_eV": 6.14, "share_on_the_guest": 0.5}, "atoms_within_3.6_Å_of_the_guest_xyz": "H -1.36 -0.48 0.65; C 1.76 -0.82 0.66; C -1.05 0.10 -1.86; Si 0.06 2.00 1.04; H 2.57 -0.24 0.18; H 1.82 -1.86 0.30; H -1.88 -0.61 -1.79; H 1.94 -0.81 1.73; H -1.51 1.09 -2.01; O -0.85 3.18 0.28; O -0.52 2.08 2.62; Si -0.18 -0.33 -3.39; O 1.50 2.84 1.20; H -2.84 -0.01 1.96"}, "cell 3": {"from_its_crystal_eV": 6.06, "charge_correction_in_that_eV": 0.55, "film's_bonds_changed": {"broken": {"Si–O": 1, "C–H": 1}}, "neighbours_Å": "H 1.60, O 2.02, C 2.13, Si 2.22, O 2.42", "guest's_Bader_charge_e": -0.01, "cell's_moment_μB": 1.0, "guest's_Hirshfeld_moment_μB": 0.85, "highest_filled_level": {"over_the_film's_valence_edge_eV": 4.54, "share_on_the_guest": 0.63}, "lowest_empty_level": {"over_the_film's_valence_edge_eV": 5.91, "share_on_the_guest": 0.65}, "atoms_within_3.6_Å_of_the_guest_xyz": "H 0.06 -1.46 -0.64; O 0.90 -0.51 1.74; C -0.42 1.14 -1.75; Si -2.09 -0.74 0.06; O 0.06 2.33 0.62; H 0.51 1.26 -2.32; Si -0.79 2.63 -0.79; H -1.22 0.89 -2.44; O -3.22 0.43 0.49; Si 1.06 -1.94 2.42; O -2.42 -1.91 1.20; O -2.80 -1.44 -1.28; H 1.61 -1.22 -2.95"}}}, "0": {"mean_from_its_crystal_eV": {"r²SCAN": 4.47, "r²SCAN+rVV10": 4.61, "PBEsol": 4.67}, "mean_from_the_free_atom_eV": {"r²SCAN": -3.61, "r²SCAN+rVV10": -3.96, "PBEsol": -4.79, "HSE06": -2.98, "DD-PBE0": -2.24}, "r²SCAN_lowest_sites": {"cell 1": {"from_its_crystal_eV": 4.33, "film's_bonds_changed": {"broken": {"Si–C": 1, "C–H": 5}, "made": {"C–C": 1, "C–H": 2}}, "neighbours_Å": "H 1.57, H 1.59, H 1.62, C 2.19, C 2.21, Si 2.35, O 2.47, O 2.63", "guest's_Bader_charge_e": 0.19, "cell's_moment_μB": 0, "highest_filled_level": {"over_the_film's_valence_edge_eV": 1.91, "share_on_the_guest": 0.64}, "lowest_empty_level": {"over_the_film's_valence_edge_eV": 5.27, "share_on_the_guest": 0.37}, "atoms_within_3.6_Å_of_the_guest_xyz": "H 1.00 1.20 -0.12; H -0.34 1.15 -1.04; H -0.93 -0.22 -1.31; C 1.72 -0.66 1.18; C 0.69 -0.29 2.08; Si 1.32 -0.87 -1.74; O -2.00 0.75 1.24; O -1.86 -1.74 0.68; H 0.13 -1.12 2.50; H 2.57 -0.02 1.04; H 1.93 -1.71 1.02; Si -2.67 -0.69 1.66; O 0.52 -2.10 -2.53; O 1.70 0.18 -2.95; Si 0.69 1.24 3.13; O 2.80 -1.55 -1.39; O -0.37 2.36 2.57; Si -1.89 2.25 2.00"}, "cell 2": {"from_its_crystal_eV": 4.7, "film's_bonds_changed": {"broken": {"Si–C": 3, "C–H": 1}, "made": {"Si–C": 2}}, "neighbours_Å": "H 1.58, C 1.97, C 2.02, Si 2.33", "guest's_Bader_charge_e": 0.1, "cell's_moment_μB": 0, "highest_filled_level": {"over_the_film's_valence_edge_eV": 2.07, "share_on_the_guest": 0.68}, "lowest_empty_level": {"over_the_film's_valence_edge_eV": 4.23, "share_on_the_guest": 0.38}, "atoms_within_3.6_Å_of_the_guest_xyz": "H -0.99 -0.72 1.00; C 1.81 -0.75 0.16; C -0.95 0.11 -1.78; Si 0.03 2.09 1.03; H 1.95 -0.70 1.26; H -1.73 -0.67 -1.70; H 2.56 -0.12 -0.33; H 1.87 -1.79 -0.18; H -1.47 1.08 -1.86; O -0.99 3.06 0.19; O -0.48 2.05 2.60; Si -0.11 -0.27 -3.39; H -2.83 0.02 1.92; O 1.45 2.92 1.10"}, "cell 3": {"from_its_crystal_eV": 4.38, "film's_bonds_changed": {"broken": {"Si–C": 1, "C–H": 1}}, "neighbours_Å": "H 1.59, C 1.98, C 1.99, Si 2.29", "guest's_Bader_charge_e": 0.04, "cell's_moment_μB": 0, "highest_filled_level": {"over_the_film's_valence_edge_eV": 1.99, "share_on_the_guest": 0.68}, "lowest_empty_level": {"over_the_film's_valence_edge_eV": 4.45, "share_on_the_guest": 0.36}, "atoms_within_3.6_Å_of_the_guest_xyz": "H -0.59 0.43 -1.41; C -1.27 -1.07 1.08; C 1.88 -0.64 -0.08; Si 0.08 2.03 1.07; H -2.21 -0.49 1.03; H 2.32 -0.58 0.93; H 1.91 -1.68 -0.42; H -1.42 -2.07 0.65; H -0.96 -1.15 2.13; O 0.75 1.85 2.56; Si 3.01 0.35 -1.18; O -1.40 2.70 1.30; O 0.96 3.21 0.34; H 0.66 -2.70 -2.27"}}}, "+1": {"mean_from_its_crystal_eV": {"r²SCAN": 6.0, "r²SCAN+rVV10": 6.04, "PBEsol": 6.18}, "mean_from_the_free_atom_eV": {"r²SCAN": -2.09, "r²SCAN+rVV10": -2.52, "PBEsol": -3.28, "HSE06": -1.68, "DD-PBE0": -1.31}, "r²SCAN_lowest_sites": {"cell 1": {"from_its_crystal_eV": 5.92, "charge_correction_in_that_eV": 0.5, "film's_bonds_changed": {"broken": {"Si–C": 1, "C–H": 1}}, "neighbours_Å": "H 1.57, C 2.03, C 2.04, H 2.20, O 2.27", "guest's_Bader_charge_e": 0.44, "cell's_moment_μB": 1.0, "guest's_Hirshfeld_moment_μB": 0.83, "highest_filled_level": {"over_the_film's_valence_edge_eV": -0.13, "share_on_the_guest": 0.65}, "lowest_empty_level": {"over_the_film's_valence_edge_eV": 1.53, "share_on_the_guest": 0.68}, "atoms_within_3.6_Å_of_the_guest_xyz": "H -0.23 -1.05 1.15; C 1.90 0.11 0.71; C -1.14 0.84 1.47; H -0.14 2.10 -0.64; O 0.66 -0.21 -2.16; Si -0.11 -2.37 -0.24; H 2.54 -0.14 -0.14; H -1.17 1.92 1.27; H 2.13 1.13 1.03; H 2.09 -0.60 1.52; H -0.76 0.69 2.48; C 0.70 2.44 -1.28; H -2.27 1.25 -1.20; H 1.55 2.67 -0.64; O 0.93 -2.66 -1.48; O -1.60 -2.65 -0.76; Si 1.15 1.31 -2.68; O -3.15 -0.71 0.15; Si -2.87 0.09 1.53; Si 0.97 -1.75 -2.82; O 0.27 -3.36 0.96"}, "cell 2": {"from_its_crystal_eV": 6.07, "charge_correction_in_that_eV": 0.49, "film's_bonds_changed": {"broken": {"C–H": 2}}, "neighbours_Å": "H 1.58, H 1.59, C 1.80, O 2.18, O 2.30", "guest's_Bader_charge_e": 1.02, "cell's_moment_μB": 1.0, "guest's_Hirshfeld_moment_μB": 0.82, "highest_filled_level": {"over_the_film's_valence_edge_eV": -0.07, "share_on_the_guest": 0.68}, "lowest_empty_level": {"over_the_film's_valence_edge_eV": 1.64, "share_on_the_guest": 0.59}, "atoms_within_3.6_Å_of_the_guest_xyz": "H -1.20 0.71 0.75; H 0.56 -0.34 1.45; C -0.87 -1.58 0.01; O 0.14 1.48 -1.59; O 2.03 -0.04 -1.08; H -0.38 -2.29 -0.68; Si 1.50 0.87 -2.38; H 1.43 -2.58 1.63; Si -2.46 -2.22 0.83; H -2.50 2.46 -0.17; Si -0.87 2.80 -1.98"}, "cell 3": {"from_its_crystal_eV": 6.0, "charge_correction_in_that_eV": 0.49, "film's_bonds_changed": {"broken": {"Si–C": 1, "C–H": 1}}, "neighbours_Å": "H 1.58, C 2.02, C 2.05, O 2.32, O 2.33", "guest's_Bader_charge_e": 0.5, "cell's_moment_μB": 1.0, "guest's_Hirshfeld_moment_μB": 0.83, "highest_filled_level": {"over_the_film's_valence_edge_eV": -0.03, "share_on_the_guest": 0.63}, "lowest_empty_level": {"over_the_film's_valence_edge_eV": 1.34, "share_on_the_guest": 0.68}, "atoms_within_3.6_Å_of_the_guest_xyz": "H -1.46 0.11 -0.60; C 0.20 1.57 -1.26; C -1.14 0.02 1.71; O 0.63 -1.90 1.18; O 2.01 0.21 1.17; H 1.12 1.19 -1.75; Si -1.04 -1.44 -1.61; H -0.67 0.71 2.42; H 0.46 2.50 -0.75; H -0.55 1.73 -2.03; H -2.20 0.24 1.61; Si -0.80 -1.78 2.04; Si 2.21 -1.45 1.43; O 0.18 -2.49 -1.80; O -1.37 -0.74 -3.02; O -2.37 -2.25 -1.14; H -2.62 2.41 0.29; H 0.55 2.76 2.22"}}}, "+2": {"mean_from_its_crystal_eV": {"r²SCAN": 8.56, "r²SCAN+rVV10": 8.49, "PBEsol": 8.49}, "mean_from_the_free_atom_eV": {"r²SCAN": 0.47, "r²SCAN+rVV10": -0.07, "PBEsol": -0.98, "HSE06": 0.78, "DD-PBE0": 1.14}, "r²SCAN_lowest_sites": {"cell 1": {"from_its_crystal_eV": 8.38, "charge_correction_in_that_eV": 1.96, "film's_bonds_changed": {"broken": {"C–H": 3}}, "neighbours_Å": "H 1.59, H 1.60, H 1.61, C 1.69, O 2.11, O 2.13", "guest's_Bader_charge_e": 1.18, "cell's_moment_μB": 0, "lowest_empty_level": {"over_the_film's_valence_edge_eV": 0.71, "share_on_the_guest": 0.31}, "atoms_within_3.6_Å_of_the_guest_xyz": "H -1.49 -0.47 0.31; H -0.41 -1.52 -0.26; H -1.24 0.91 0.47; C -0.46 0.32 -1.59; O 1.99 -0.69 0.21; O 1.18 1.31 1.19; Si 2.51 0.29 1.50; H 1.91 1.00 -2.37; Si 1.06 3.04 1.13; Si 2.70 -2.03 -0.62; H -3.16 -1.31 -0.30; O 1.02 3.33 -0.45; H 1.43 -1.70 -2.72; H -1.43 -1.06 3.13"}, "cell 2": {"from_its_crystal_eV": 8.83, "charge_correction_in_that_eV": 2.07, "film's_bonds_changed": {"broken": {"Si–C": 1, "C–H": 2}}, "neighbours_Å": "H 1.58, H 1.60, C 1.70, O 2.21, O 2.25, O 2.32", "guest's_Bader_charge_e": 0.91, "cell's_moment_μB": 0, "lowest_empty_level": {"over_the_film's_valence_edge_eV": 1.02, "share_on_the_guest": 0.34}, "atoms_within_3.6_Å_of_the_guest_xyz": "H 0.84 1.34 -0.02; H -1.55 0.25 -0.27; C -0.34 0.48 1.59; O 2.08 -0.71 -0.10; O 0.24 -0.35 -2.21; O -0.89 -1.98 -0.82; Si -1.09 2.05 -0.94; H -0.61 0.90 2.55; Si -0.59 -1.76 -2.46; O -0.16 2.17 -2.27; Si 0.87 1.05 -2.88; O 1.38 -2.14 2.02; O 2.32 1.05 -2.14; O -0.82 3.22 0.11; Si 2.45 -2.12 0.81; Si 3.20 0.23 -1.03; O -2.69 -1.99 1.14; O -2.65 1.96 -1.29; Si -2.08 -2.91 -0.04"}, "cell 3": {"from_its_crystal_eV": 8.47, "charge_correction_in_that_eV": 1.75, "film's_bonds_changed": {"broken": {"Si–C": 1, "C–H": 2}, "made": {"Si–O": 1}}, "neighbours_Å": "H 1.58, H 1.58, C 1.70, O 2.21, O 2.35, O 2.46", "guest's_Bader_charge_e": 1.11, "cell's_moment_μB": 0, "highest_filled_level": {"over_the_film's_valence_edge_eV": -0.78, "share_on_the_guest": 0.68}, "lowest_empty_level": {"over_the_film's_valence_edge_eV": 2.42, "share_on_the_guest": 0.38}, "atoms_within_3.6_Å_of_the_guest_xyz": "H -0.29 -0.43 1.49; H 0.23 -1.51 -0.41; C -1.67 -0.21 -0.21; O 2.14 0.07 0.52; O 0.17 2.22 0.76; O 1.60 0.38 -1.83; H -2.73 -0.41 -0.24; Si 2.87 0.73 -0.82; H -1.33 1.96 -2.18; Si -1.00 3.17 -0.03; Si 2.60 0.09 2.14; H -0.06 -3.31 0.83; H 2.14 -2.73 -0.32; O 1.75 1.33 2.72; Si 0.72 2.52 2.33; C -0.88 2.89 -1.85; H 1.15 -1.72 2.92"}}}}, "run_times": ["the guest's starting places, by geometry alone, 3 runs: 16 to 20 s each on 4 vCPUs (AMD EPYC 9755).", "relaxations with a learned potential, and not DFT, 24 runs (144 atoms): 4 to 36 s each on one shared H100.", "relaxations at each charge, in r²SCAN at the searches' cutoff, in our DFT code, 3 runs (144 atoms): 263 to 289 s each on one H100.", "relaxations at each charge, in r²SCAN at the searches' cutoff, in our DFT code, 2 runs (144 atoms): 1,217 to 1,987 s each on 4 vCPUs (AMD EPYC 9755).", "single points in r²SCAN, then r²SCAN+rVV10, then PBEsol, with the search for lower states, in our DFT code, 15 runs (143 to 144 atoms): 48 to 387 s each on 8 vCPUs (AMD EPYC, AMD EPYC 9755, Intel Xeon).", "single points in HSE06, then DD-PBE0, with the search for lower states, in our DFT code, 3 runs (143 atoms): 13 to 17 s each on one H200.", "relaxations of the film with the guest taken out, in r²SCAN at the searches' cutoff, in our DFT code, 3 runs (143 atoms): 793 to 1,544 s each on 4 vCPUs (AMD EPYC 9755).", "single points in r²SCAN, with the search for lower states, in our DFT code, 3 runs (143 atoms): 48 to 120 s each on 8 vCPUs (AMD EPYC 9755).", "single points in HSE06, then DD-PBE0, with the search for lower states, in our DFT code, 12 runs (144 atoms): 29 to 54 s each on one H100.", "the free atom in r²SCAN, in our DFT code (1 atoms): 30 s on 8 vCPUs (AMD EPYC).", "the free atom in r²SCAN+rVV10, in our DFT code (1 atoms): 38 s on 8 vCPUs (AMD EPYC).", "the free atom in PBEsol, in our DFT code (1 atoms): 22 s on 8 vCPUs (AMD EPYC).", "the free atom in HSE06, in our DFT code (1 atoms): 49 s on 8 vCPUs (AMD EPYC).", "the free atom in DD-PBE0, in our DFT code (1 atoms): 134 s on 8 vCPUs (AMD EPYC 9755).", "the guest's own crystal, relaxed in r²SCAN, in our DFT code (2 atoms): 19 s on 8 vCPUs (AMD EPYC).", "the guest's own crystal, relaxed in r²SCAN+rVV10, in our DFT code (2 atoms): 22 s on 8 vCPUs (AMD EPYC).", "the guest's own crystal, relaxed in PBEsol, in our DFT code (2 atoms): 13 s on 8 vCPUs (AMD EPYC)."]}